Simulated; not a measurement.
{"series": "Knocking Sr, kicked with any ligands of its own, off tetragonal SrTiO₃, along the normal", "what_changes": "the face and its ending, and with them the slab", "about": "These values are gathered from the members' own records, and the series may have further members that aren't given here. A pair of members is compared in the methods that have both. The methods disagree on it if two put it in opposite orders, each by more than any stated margin, and it's otherwise too close to tell if one is within that margin. Signs are counted likewise. A percentage is null where the mean size is within the margin. Agreement between methods doesn't show that they're right.", "quantities": [{"quantity": "the least kick that takes it off, in eV", "methods_and_checks": ["Molecular dynamics in r²SCAN in VASP, on few k-points, with each threshold found to within 3%. Where surfaces are compared, each has one site, chosen for its few bonds to the host, and beside a foreign atom if any is. It needn't be the easiest site. A group's atoms all get the same velocity, and the threshold for a recoil of just one of them could be quite different. A sample was searched again in other functionals. Three thresholds in r²SCAN were checked against electron-beam damage. A threshold's largest part is the energy to free an atom, which was checked by 24 elements' cohesive energies, without zero-point or spin–orbit terms. In r²SCAN those are a mean of 0.36 eV (6%) off, and the differences between elements 0.51 eV (25%), of which 94% have the right sign. The three thresholds meet the marks that were set beforehand, and those differences miss theirs, of 20%. Neither check has a surface of this sort, so it's unchecked."], "members": [{"member": "bare tetragonal SrTiO₃(001), SrO-ended: Sr from atom 80, with 8 bonds to O", "r²SCAN": 11.4}, {"member": "bare tetragonal SrTiO₃(001), TiO₂-ended: Sr from atom 64, with 12 bonds to O", "note": "It probably has to squeeze past another atom.", "r²SCAN": 21.2}]}, {"quantity": "the frozen removal energy, in eV", "methods_and_checks": ["In VASP, on few k-points. The energy to take the kicked atoms far away with every atom frozen, theirs and the slab's, as single points on the r²SCAN structure. The slab and the free atoms are each neutral, and each the lowest that a few starting spins led to. The other methods start from r²SCAN's electronic states, and only rVV10 has long-range dispersion. Nothing relaxes, so it's more than a desorption energy. It can't be measured."], "members": [{"member": "bare tetragonal SrTiO₃(001), SrO-ended: Sr from atom 80, with 8 bonds to O", "r²SCAN": 11.04, "r²SCAN+rVV10": 11.33, "PBEsol": 10.41, "RPBE": 9.1, "HSE06": 11.2}, {"member": "bare tetragonal SrTiO₃(001), TiO₂-ended: Sr from atom 64, with 12 bonds to O", "r²SCAN": 10.95, "r²SCAN+rVV10": 11.31, "PBEsol": 10.16, "RPBE": 8.59, "HSE06": 11.51}], "agreement": {"margin": 0.1, "all methods": {"on_each_member's_sign": {"agree": 2, "disagree": 0}, "on_each_pair's_order": {"agree": 0, "disagree": 1}}, "r²SCAN+rVV10 against r²SCAN": {"on_each_member's_sign": {"agree": 2, "disagree": 0}, "on_each_pair's_order": {"agree": 0, "disagree": 0, "too_close_to_tell": 1}, "mean_difference": 0.325, "mean_absolute_difference_as_percent_of_the_mean_size": 3.0, "mean_absolute_difference_in_changes_between_members_as_percent_of_their_mean_size": null}, "PBEsol against r²SCAN": {"on_each_member's_sign": {"agree": 2, "disagree": 0}, "on_each_pair's_order": {"agree": 0, "disagree": 0, "too_close_to_tell": 1}, "mean_difference": -0.71, "mean_absolute_difference_as_percent_of_the_mean_size": 6.5, "mean_absolute_difference_in_changes_between_members_as_percent_of_their_mean_size": null}, "RPBE against r²SCAN": {"on_each_member's_sign": {"agree": 2, "disagree": 0}, "on_each_pair's_order": {"agree": 0, "disagree": 0, "too_close_to_tell": 1}, "mean_difference": -2.15, "mean_absolute_difference_as_percent_of_the_mean_size": 19.6, "mean_absolute_difference_in_changes_between_members_as_percent_of_their_mean_size": null}, "HSE06 against r²SCAN": {"on_each_member's_sign": {"agree": 2, "disagree": 0}, "on_each_pair's_order": {"agree": 0, "disagree": 0, "too_close_to_tell": 1}, "mean_difference": 0.36, "mean_absolute_difference_as_percent_of_the_mean_size": 3.3, "mean_absolute_difference_in_changes_between_members_as_percent_of_their_mean_size": null}}}]}